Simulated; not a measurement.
{"property": "XPS core-level shifts at a defect", "host": "monoclinic HfO₂", "formula": "HfO2", "space_group": "P2_1/c", "defect": "an interstitial C", "symbol": "C_i(+4)", "charge": 4, "series": ["Core-level shifts of the host's atoms around an interstitial guest in monoclinic HfO₂"], "method": "Every value is calculated by DFT, and not measured, in the plane-wave PAW program VASP 6.6.1. The cell has 144 sites, on a lattice from r²SCAN in our DFT code, with one mean-value k-point, a cutoff of 410 eV and the PAW files C, Hf_sv_GW and O. The start is the lowest state of this charge in an earlier search of many sites, shapes and spins, in r²SCAN and HSE06. Its relaxation is in the meta-GGA r²SCAN, as a closed shell. That state's bonds, charges and core levels are used to choose at most three atoms, within 5.5 Å of the defect. On that structure, r²SCAN, the screened hybrid HSE06 and the GGA PBEsol give each one's binding energy as the difference of two total energies (ΔSCF), without and with a whole core hole. Its electron leaves the cell, the valence electrons relax, and the atoms and the other core electrons are held. The hole has no spin, and there is no spin–orbit coupling. Such an energy holds a constant of the PAW file, so only its shift is given, from a reference in the same supercell. Our own code aligns each cell with the perfect one by its far atoms' core levels, and takes out the potential of a charged defect's images, as Kumagai and Oba's point charges (Phys. Rev. B 89, 195205) in the crystal's calculated static permittivity. Bader charges are from critic2, with the smooth valence density summed in the whole density's basins, so they can differ from all-electron ones. The warm-ups start from neutral atoms' density, which in a charged cell draws a harmless warning from VASP's mixer (BRMIX).", "definitions": "A positive shift is to a higher binding energy. It's that between two peaks of one sample, with one Fermi level, in the limit of few defects. A defect that moves the Fermi level also moves all the peaks together, which isn't counted. A charged defect's own potential is counted, with no screening by free carriers or by a nearby defect of the other sign. The initial-state part is from the Kohn–Sham core level in the ground state, and the screening part is the rest, which is negative where the electrons screen the hole better than at the reference. The final state is the one that an SCF with a closed shell reached, and there are no satellites, widths or intensities. Few atoms lie beside a dilute defect, so a shift doesn't show that its peak could be seen. A small v is a vacancy.", "lab_check": "This method missed its lab check, whose mark was a mean miss of 25%. On 36 shifts of a host's atom with one or two known bonds changed, r²SCAN's mean miss was 0.63 eV, or 56% of the measured shifts' mean size (59% in HSE06 and 52% in PBEsol). Of the 34 that were measured at 0.3 eV or more, it gave 33 the right sign and 1 almost no shift, but it gave the smaller shift of Si–H in silicon the wrong sign. All are lines of O, C, Si, Ge or As, so no metal's line was checked, and none was measured at a lone defect in a bulk crystal. They are of the same bond at a surface, at an interface or in a film, where its strain, screening and charge differ. Our shift was too large in 13 of the 14 where our defect was charged (mostly O–H), and too small in 15 of the 22 where it was neutral. On 6 shifts between two forms of a guest, mostly in heavily doped or implanted samples, r²SCAN's mean miss was 2.55 eV (89%), with every sign right. Most of that miss is from two shifts in SiO₂ between forms of opposite charge, which it made about 2.5 times too large.", "known_error": "In our tests in r²SCAN, a cell about twice as large moved 35 shifts at 16 charged defects by a mean 0.02 eV (1.5% of their mean size) and at most 0.08, and 12 shifts at 6 neutral ones by a mean 0.04 eV (6%) and at most 0.15, at a deep defect in silicon. A cutoff of 600 eV with harder PAW files for the light elements moved 20 shifts by a mean 0.01 eV (0.7%). Like atoms' core levels in the perfect cells differ by up to 0.04 eV, and mostly by under 0.01, so a shift of under 0.1 eV means little. Searching 47 defects again, with three times the random moves, found a state that was over 0.1 eV lower at 5 of their 154 stable charges (3%), all in oxides.", "notes": ["C's own line isn't given, as this defect is the reference for C's other forms in this crystal.", "In our tests on a few gas molecules, this PAW file for Hf, with its frozen core, made Hf 4f shifts from the HfO₂ molecule's line about 0.3 eV (19%) larger than all-electron ΔSCF's in PySCF."], "lines": [{"line": "O 1s", "atom": "O2", "which": "the O whose bonds the defect changes most, or one of several such, which is on or near a site of its own, 1.4 Å from the nearest part of the defect", "neighbours_in_r²SCAN": "1 C at 1.39 Å and 3 Hf at 2.22 to 2.81 Å", "Bader_charge_in_r²SCAN_e": -1.27, "against": "the line of O on the same kind of site in the perfect crystal", "shift_eV": {"r²SCAN": 3.02, "HSE06": 3.06, "PBEsol": 2.87}, "shift_from_the_mean_line_of_all_its_sites_eV": {"r²SCAN": 2.77, "HSE06": 2.8, "PBEsol": 2.63}, "agreement_between_methods": "The three methods agree on the sign. They span 0.19 eV, or 6% of their mean size.", "parts_in_r²SCAN_eV": {"initial_state": 2.55, "screening": 0.47}, "alignment_and_images_included_in_r²SCAN_eV": 0.77, "reference_sites_in_r²SCAN": [{"share": 0.5, "neighbours": "4 Hf at 2.14 to 2.25 Å", "Bader_charge_e": -1.35, "shift_from_the_mean_eV": 0.24}, {"is_this_atom's": true, "share": 0.5, "neighbours": "3 Hf at 2.04 to 2.14 Å", "Bader_charge_e": -1.29, "shift_from_the_mean_eV": -0.24}]}, {"line": "Hf 4f", "atom": "Hf7", "which": "the Hf whose bonds the defect changes most, or one of several such, which is on or near a site of its own, 2.7 Å from the nearest part of the defect", "neighbours_in_r²SCAN": "7 O at 2.06 to 2.27 Å and 1 C at 2.66 Å", "Bader_charge_in_r²SCAN_e": 2.64, "against": "the line of Hf in the perfect crystal", "shift_eV": {"r²SCAN": 1.1, "HSE06": 1.13, "PBEsol": 1.06}, "agreement_between_methods": "The three methods agree on the sign. They span 0.07 eV, or 6% of their mean size.", "parts_in_r²SCAN_eV": {"initial_state": 1.09, "screening": 0.01}, "alignment_and_images_included_in_r²SCAN_eV": 0.75, "reference_sites_in_r²SCAN": [{"neighbours": "7 O at 2.04 to 2.25 Å", "Bader_charge_e": 2.65}]}], "structure_in_r²SCAN": {"shape": "One C lies between the sites, with 4 O at 1.39 to 1.43 Å and 4 Hf at 2.61 to 2.81 Å. Of the host's other atoms, these have drawn apart: Hf–O from 2.14 to 2.90 Å, O–Hf from 2.16 to 2.97 Å and Hf–O from 2.14 to 2.81 Å.", "largest_force_eV_per_Å": 0.03, "triplet_above_the_closed_shell_at_this_structure_and_k_point_eV": 4.7, "nearest_and_most_shifted_atoms": {"columns": "atom, x, y and z (Å from the defect's middle), Bader charge (e), and initial-state shift (eV; Hf 4f and O 1s) from its own site in the perfect crystal, or for one of the defect's own atoms from its reference", "rows": ["C1 0.000 0.000 0.000 +2.10 –", "O2 0.185 1.108 -0.816 -1.27 +2.55", "O3 0.730 -1.028 -0.606 -1.25 +2.68", "O4 0.473 0.082 1.314 -1.25 +2.37", "O5 -1.386 -0.342 0.135 -1.26 +2.31", "Hf6 -1.443 1.062 1.893 +2.62 +0.87", "Hf7 2.261 0.499 -1.307 +2.64 +1.09", "Hf8 -0.985 -2.301 -0.934 +2.62 +0.77", "Hf9 1.649 -1.841 1.344 +2.65 +1.07", "O10 -1.514 -0.750 -2.327 -1.34 +0.69", "O11 -0.296 2.627 1.255 -1.27 +0.59", "O12 -0.151 -2.732 1.063 -1.30 +0.79", "O13 -2.530 1.924 0.224 -1.35 +0.78", "O14 3.120 -0.607 0.317 -1.34 +0.92", "O15 2.702 1.937 0.159 -1.34 +0.72", "O16 1.287 -0.141 -3.072 -1.30 +0.88", "O17 -1.808 1.974 -2.389 -1.36 +1.03", "O18 -4.040 -1.050 -0.466 -1.31 +1.08"]}, "primitive_cell_Å": ["5.1136 0.0000 -0.0068", "0.0000 5.1816 0.0000", "-0.8647 0.0000 5.2237"], "supercell_matrix": [[-1, 2, -1], [1, 2, 1], [2, -1, -1]], "nearest_image_Å": 12.4}, "run_times": ["r²SCAN relaxation in VASP, with core levels and a triplet's single point (145 atoms): 564 s on 16 vCPUs (AMD EPYC).", "r²SCAN relaxation of the perfect cell in VASP, with core levels and Bader charges (144 atoms): 341 s on 16 vCPUs (AMD EPYC).", "r²SCAN single point in VASP, and its Bader charges in critic2, 2 runs (144 to 145 atoms): 246 to 274 s each on 16 vCPUs (AMD EPYC).", "r²SCAN single points without a core hole and with each, in VASP, from a semilocal warm-up, 3 runs (144 to 145 atoms): 535 to 891 s each on 16 vCPUs (AMD EPYC, Intel Xeon).", "HSE06 single point without a core hole, in VASP, from a semilocal warm-up, 2 runs (144 to 145 atoms): 1,096 to 2,085 s each on 16 vCPUs (AMD EPYC, Intel Xeon).", "HSE06 single point with a core hole, in VASP, from a semilocal warm-up, 5 runs (144 to 145 atoms): 1,254 to 2,426 s each on 16 vCPUs (AMD EPYC, Intel Xeon).", "PBEsol single points without a core hole and with each, in VASP, from a semilocal warm-up, 3 runs (144 to 145 atoms): 286 to 549 s each on 16 vCPUs (AMD EPYC, Intel Xeon).", "PBEsol single point without a core hole, in VASP, from a semilocal warm-up (144 atoms): 222 s on 16 vCPUs (AMD EPYC)."]}